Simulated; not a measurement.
{"formula": "FeCoNiAl", "space_group": "F-43m", "property": "orbital make-up of the electronic states", "method": {"name": "r²SCAN, with Löwdin's projections of the states", "program": "our DFT code", "known_error": "In our tests on 61 crystals, our DFT code and VASP agreed within 0.05 eV on a centre and 1 point on a share nine times in ten, but another choice of orbitals often changes a share by 10 to 60% of itself, and typically moves a centre by 0.1 eV, or by 0.3 for an early metal's d and 0.7 for a metal's p."}, "notes": ["Our DFT code projects the states on free atoms' orbitals, made orthogonal by Löwdin's method, and our own script averages over energy, so counts and shares are approximate.", "A shell's centre is the mean energy of the middle 80% of its filled states, over all its element's atoms, and its marks are the means around their 10% and 90% points. Its count includes its share of the bonds, so a formally empty shell has one too.", "Energies are from the Fermi level, and states are counted down to −12 eV, or −17 for Al 3p. A shell may have gaps between its marks, so its centre is a mean and needn't be a level. Weight in a distant band can pull a mark far out, and the centre too.", "Densities of states are of both spins, and are converged to about 5%, except beside narrow peaks and in dips. Those at the Fermi level are averaged over about 0.1 eV, so beside a steep edge they take in its tail.", "The rest of the states lies in shells that aren't named, such as most elements' outer s, or in no orbital, as between the atoms. Most metals' empty p shells aren't projected on, so their neighbours' counts and shares take in part of that weight.", "The remaining notes are on the crystal's structure and ground state.", "r²SCAN puts the magnetic metals Cr, Fe and Co too low in energy beside many of their compounds, so one that has been made can seem unstable, most of all where that element is among its competing phases.", "r²SCAN can give a metal moments that are too large, or that the real one lacks, and can choose the wrong order."], "values": {"filled_shells": {"Fe 3d": {"electrons_per_atom": 6.6, "centre_eV": -3.85, "lower_mark_eV": -5.7, "upper_mark_eV": -1.9}, "Co 3d": {"electrons_per_atom": 7.8, "centre_eV": -2.93, "lower_mark_eV": -4.9, "upper_mark_eV": -1.5}, "Ni 3d": {"electrons_per_atom": 8.8, "centre_eV": -2.9, "lower_mark_eV": -4.6, "upper_mark_eV": -1.6}, "Al 3p": {"electrons_per_atom": 2.8, "centre_eV": -4.2, "lower_mark_eV": -7.3, "upper_mark_eV": -1.2}}, "states_at_the_fermi_level_per_eV_per_atom": 0.46, "mean_states_per_eV_per_atom_in_ranges_from_the_fermi_level": {"−1.5 to 0 eV": 0.38, "−0.3 to 0 eV": 0.43, "0 to 0.3 eV": 0.88, "0 to 1.5 eV": 0.92}, "shares_at_the_fermi_level_percent": {"Ni 3d": 33, "Fe 3d": 32, "Al 3p": 13, "Co 3d": 9, "the rest": 13}, "states_at_the_fermi_level_per_eV_per_atom_of_its_element": {"Fe 3d": 0.6, "Co 3d": 0.16, "Ni 3d": 0.62, "Al 3p": 0.24}}, "structure": {"cell": {"a": 5.718}, "sites": [["Fe", "4a", 0, 0, 0], ["Co", "4c", 0.25, 0.25, 0.25], ["Ni", "4d", 0.75, 0.75, 0.75], ["Al", "4b", 0.5, 0.5, 0.5]], "relaxed_in": "r²SCAN", "starting_structure": "a calculated one from the Open Quantum Materials Database"}, "ground_state": {"method": "r²SCAN", "program": "our DFT code", "energy_above_hull_meV_per_atom": 69, "magnetic_order": "ferromagnetic"}, "repeats": [{"of": "the analysis of the shells", "report": ["Our own script projected VASP's r²SCAN states of our DFT code's structure on free atoms' orbitals, made orthogonal by Löwdin's method, so counts and shares are approximate.", "Filled states per atom, of the shells that this analysis covers, with their centre, and in brackets their mean energies around the 10% and the 90% mark: Fe 3d, 6.6 electrons at −3.86 eV (−5.67 to −1.95); Co 3d, 7.8 electrons at −2.94 eV (−4.95 to −1.54); Ni 3d, 8.8 electrons at −2.91 eV (−4.64 to −1.63); Al 3p, 2.8 electrons at −4.24 eV (−7.35 to −1.23).", "Energies are from the Fermi level, and states are counted down to −12 eV, or −17 for Al 3p. A shell may have gaps between its marks, and a little weight in a distant band can pull either one far out."]}, {"of": "the analysis of the Fermi level", "report": ["Our own script projected VASP's r²SCAN states of our DFT code's structure on free atoms' orbitals, made orthogonal by Löwdin's method, so counts and shares are approximate.", "States at the Fermi level, per eV and per atom of each element: Fe 3d 0.601, Co 3d 0.151, Ni 3d 0.625 and Al 3p 0.241. So the states there are 32% Fe 3d, 8% Co 3d, 34% Ni 3d, 13% Al 3p and 13% in other orbitals.", "All the states, of both spins, per eV and atom: 0.464 at the Fermi level. Below it they average 0.419 over 0.3 eV and 0.370 over 1.5 eV, and above it 0.863 and 0.920.", "Within 1.5 eV of the Fermi level, and averaged over about 0.1 eV, that density is highest (1.48) at +0.30 eV, and stays above half of that from +0.18 to +0.47 eV. It is lowest (0.16) at −0.45 eV."]}], "notes_on_the_results": {"notes": ["Within 1.5 eV of the Fermi level the density of states, per eV and atom and averaged over about 0.1 eV, is highest (1.46) at +0.30 eV. It stays above half of that from +0.12 to +0.47 eV. Within 1.5 eV of the Fermi level it is lowest (0.16) at −0.45 eV."]}, "run_times": {"this_property": ["Our DFT code, r²SCAN single point with density of states (4 atoms, 11×11×11 k-mesh, 20×20×20 k-mesh for the density of states, spin-polarised): 73 s on 4 vCPUs (Intel Xeon)."]}}